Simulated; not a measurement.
{"formula": "Rb3Nb(O2)4", "space_group": "I-42m", "property": "orbital make-up of the electronic states", "method": {"name": "r²SCAN, with Löwdin's projections of the states", "program": "our DFT code", "known_error": "In our tests on 61 crystals, our DFT code and VASP agreed within 0.05 eV on a centre and 1 point on a share nine times in ten, but another choice of orbitals often changes a share by 10 to 60% of itself, and typically moves a centre by 0.1 eV, or by 0.3 for an early metal's d and 0.7 for a metal's p."}, "notes": ["Our DFT code projects the states on free atoms' orbitals, made orthogonal by Löwdin's method, and our own script averages over energy, so counts and shares are approximate.", "A shell's centre is the mean energy of the middle 80% of its filled states, over all its element's atoms, and its marks are the means around their 10% and 90% points. Its count includes its share of the bonds, so a formally empty shell has one too.", "What a shell has below the lowest energy that is counted, as in the 2s bands of N, O and F, is left out, so its count can be short.", "Energies are from the valence-band top, and states are counted down to −12 eV, or −17 for Rb 4p. A shell may have gaps between its marks, so its centre is a mean and needn't be a level. Weight in a distant band can pull a mark far out, and the centre too.", "The shares of the highest filled and the lowest empty state are means over any states that are degenerate with them. Those within 0.3 eV can differ, since a flatter band nearby can outweigh that state.", "The rest of the states lies in shells that aren't named, such as most elements' outer s, or in no orbital, as between the atoms. Most metals' empty p shells aren't projected on, so their neighbours' counts and shares take in part of that weight.", "These states are calculated without spin–orbit coupling, which would split Rb 4p.", "The remaining notes are on the crystal's structure and ground state.", "In a wide-gap oxide of Ti, V, Nb, Ta, Mo or W, the gap in r²SCAN is typically 0 to 15% below the measured edge of absorption, by our tests."], "structure": {"cell": {"a": 7.1, "c": 7.961}, "sites": [["Rb", "2a", 0, 0, 0], ["Rb", "4d", 0, 0.5, 0.25], ["Nb", "2b", 0, 0, 0.5], ["O", "8i", 0.1353, 0.1353, 0.3149], ["O", "8i", 0.2045, 0.2045, 0.4795]], "relaxed_in": "r²SCAN", "starting_structure": "a calculated one from the Materials Project"}, "values": {"filled_shells": {"Rb 4p": {"electrons_per_atom": 6.0, "centre_eV": -9.59, "lower_mark_eV": -9.9, "upper_mark_eV": -9.2}, "Nb 4d": {"electrons_per_atom": 2.4, "centre_eV": -3.72, "lower_mark_eV": -5.6, "upper_mark_eV": -1.4}, "O 2p": {"electrons_per_atom": 4.5, "centre_eV": -3.3, "lower_mark_eV": -5.6, "upper_mark_eV": -0.2}}, "shares_within_0.3_eV_of_the_valence_band_top_percent": {"O 2p": 98, "the rest": 2}, "shares_within_0.3_eV_of_the_conduction_band_bottom_percent": {"Nb 4d": 73, "O 2p": 20, "the rest": 7}, "shares_of_the_highest_filled_state_percent": {"O 2p": 98, "Nb 4d": 1, "the rest": 1}, "shares_of_the_lowest_empty_state_percent": {"Nb 4d": 69, "O 2p": 14, "the rest": 16}}, "ground_state": {"method": "r²SCAN", "program": "our DFT code", "energy_above_hull_meV_per_atom": 79, "magnetic_order": "none"}, "notes_on_the_results": {"notes": ["The highest energy at which Rb 4p holds most of the states is −9.31 eV, and the next band begins 3.25 eV above that."]}, "run_times": {"this_property": ["Our DFT code, r²SCAN single point with density of states (12 atoms, 5×5×5 k-mesh, 11×11×11 k-mesh for the density of states): 28 s on 16 vCPUs (AMD EPYC)."]}}